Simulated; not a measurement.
{"formula": "V2PdN", "space_group": "Pmmn", "property": "magnetic moments under pressure", "method": {"name": "r²SCAN, from cells of slightly less and more volume with the shape and atoms relaxed, at 0 K", "program": "dft", "known_error": "In our tests of r²SCAN on three strongly magnetic metals, the net moment's fall with pressure was within 12% of the measured one in two of them, but three times too small in YFe₂, and in 29 crystals whose d ln m/d ln V was 1 or more, another meta-GGA found no magnetic order in half, and typically differed by a factor of two in the rest."}, "notes": ["The remaining notes are on the crystal's structure and ground state.", "r²SCAN can give a metal moments that are too large, or that the real one lacks, and can choose the wrong order."], "values": {"log_moment_slope_with_log_volume": 5.94, "hydrostatic_bulk_modulus_GPa": 209}, "structure": {"origin_choice": 2, "cell": {"a": 2.829, "b": 3.966, "c": 8.24}, "sites": [["V", "2a", 0.25, 0.25, 0.0739], ["V", "2a", 0.25, 0.25, 0.7355], ["Pd", "2a", 0.25, 0.25, 0.4125], ["N", "2b", 0.25, 0.75, 0.0986]], "relaxed_in": "r²SCAN", "starting_structure": "a calculated one from the Alexandria database"}, "ground_state": {"method": "r²SCAN", "program": "dft", "energy_above_hull_meV_per_atom": 48, "magnetic_order": "antiferromagnetic"}, "notes_on_the_results": {"notes": ["With 2% less and more volume (steps of 0.02 in ln V), and the shape and atoms relaxed, in the same magnetic order, the pressure changes by +4.39 and −3.95 GPa, which is a bulk modulus of 209 GPa. Each 1% of volume changes a by 0.38%, b by 0.24% and c by 0.37%.", "The integral of the spin density's size, which is 0.40 μB per atom, changes by −12.43% when squeezed and by +11.32% when stretched, so d ln m/d ln V is 5.94."]}, "run_times": {"this_property": ["r²SCAN relaxation in a fixed cell, 6 runs (16 atoms, 468 k-points, spin-polarised): from 27 s (4 steps) to 66 s (3 steps) on 16 vCPUs, summing to 3.9 min."]}}